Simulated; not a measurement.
{"material": "P6₃/mmc Ti(10-10) on Pnma PdGe(011)", "family": "joints between two conductors", "design": {"substrate": "PdGe", "film": "Ti", "fit": 1}, "method": "One abrupt interface between two stoichiometric slabs in vacuum, at 0 K, with the film strained to the substrate. Indices are on the axes of each space group's standard setting. Each crystal was relaxed beforehand in r²SCAN+rVV10 in VASP. The learned potential PET-MAD ranked its faces and endings, and with D3 chose the arrangement, and but for magnetic metals and some other magnets set the film's thinning and inner displacements and each slab's far face, which DFT holds as they are. r²SCAN+rVV10 in our DFT code (PAW, 480 eV, dipole correction) relaxed up to 6 Å on each side of the interface, and the same atoms of each slab alone, for up to three pairs of endings. The values are those of the pair with the highest work of separation less the cost of its two cuts, which is the potential's less what the bare slabs gain in DFT.", "check_against_measurements": {"summary": "The works were compared with published values for 30 pairs. The 6 pairs of solid elements, whose values rest on estimated surface energies, were 0.27 J/m² off (root mean square), but the 24 of a metal on a carbide, nitride or boride, mostly measured as liquid drops and then raised by 28% (the median by which the solid metals' calculated surface energies exceed their liquids' measured surface tensions), were 1.3 J/m² too high on average, and their differences hardly beat predicting none (1.15 against 1.26 J/m²). The work functions of 41 faces, nearly all of elements, were 0.31 eV off, and 0.11 eV too low on average. Works between other compounds, and the distance, are unchecked. About a fifth of the library was added after this comparison: most of its magnets, ordered alloys and semimetals, every crystal of over 24 atoms, and those with Pr, Nd or a noble gas.", "properties": {"work of separation": {"bar": "missed, with an error in a change of 1.18 J/m², against a bar of 0.45 and 1.44 for predicting no change", "least_change_taken_as_resolved": "1.45 J/m²"}, "contact potential": {"bar": "missed, with an error in a change of 0.41 eV, against a bar of 0.30 and 0.82 for predicting no change", "least_change_taken_as_resolved": "0.45 eV"}}}, "warnings": ["Nothing tests how far the two crystals would react in time, or whether this interface could be grown. Other faces, endings or oxygen contents can give very different values."], "caution": "Some of these results are doubtful; see the notes after them.", "substrate": {"formula": "PdGe", "space_group": "Pnma", "lattice_lengths_A": [5.766, 3.518, 6.301], "face": "(011)", "cells_in_the_ending": 1, "outer_planes_before_relaxing": "Ge₂, Pd₂ at 0.8 Å, Pd₂ at 1.2 Å, Ge₂ at 2.0 Å", "on_the_relaxed_bare_face": "each element's outermost atom lies at a depth of 0.0 Å for Ge and 0.9 Å for Pd", "bare_work_function_eV": 4.71}, "film": {"formula": "Ti", "space_group": "P6_3/mmc", "lattice_lengths_A": [2.93, 2.93, 4.638], "face": "(10-10)", "cells_in_the_ending": 1, "outer_planes_before_relaxing": "Ti, Ti at 0.8 Å, Ti at 2.5 Å", "note": "The lattice lengths are the unstrained crystal's, and the bare levels the strained film's.", "bare_work_function_eV": 4.05}, "fit": "6 cells of Ti(10-10) on 2 of PdGe(011), with [1-210] along [100], in 83.2 Å² and 124 atoms; the film is strained by +3.8% and −1.6% in the plane and −0.4% along its normal", "values": {"work_of_separation_J_per_m2": 3.39, "shortest_distance_across_A": 2.46, "contact_potential_eV": -0.66}, "standard_errors": {}, "definitions": {"work_of_separation_J_per_m2": "The energy to part the interface into two relaxed slabs, with the film still strained.", "shortest_distance_across_A": "The shortest distance between an atom of the substrate and one of the film.", "contact_potential_eV": "The film's work function less the substrate's, on the bare faces that join."}, "search": ["the learned potential PET-MAD, with D3's dispersion, relaxed 32 placings, and has a work of separation of 3.53 J/m² for this one", "PdGe ends, before relaxing and in one cell of its face, in Ge₂, Pd₂ at 0.8 Å, Pd₂ at 1.2 Å, Ge₂ at 2.0 Å", "Ti ends, before relaxing and in one cell of its face, in Ti, Ti at 0.8 Å, Ti at 2.5 Å"], "other_endings": [], "bonding": "shortest distance across 2.46 Å (Ti–Ge, the film's atom first); contacts within 1.17 times their covalent radii and 0.7 Å of both atoms' shortest: Ti–Ge 15.6 per nm² at 2.46–3.25 Å, Ti–Pd 26.4 per nm² at 2.56–3.33 Å", "structure": {"cell_A": [[5.766, 0.0, 0.0], [0.0, 14.434, 0.0], [0.0, 0.0, 36.0]], "symbols": "Ge Ge Pd Pd Pd Pd Ge Ge Ge Ge Pd Pd Pd Pd Ge Ge Ge Ge Pd Pd Pd Pd Ge Ge Ge Ge Pd Pd Pd Pd Ge Ge Ge Ge Pd Pd Pd Pd Ge Ge Ge Ge Pd Pd Pd Pd Ge Ge Ge Ge Pd Pd Pd Pd Ge Ge Ge Ge Pd Pd Pd Pd Ge Ge Ti Ti Ti Ti Ti Ti Ti Ti Ti Ti Ti Ti Ti Ti Ti Ti Ti Ti Ti Ti Ti Ti Ti Ti Ti Ti Ti Ti Ti Ti Ti Ti Ti Ti Ti Ti Ti Ti Ti Ti Ti Ti Ti Ti Ti Ti Ti Ti Ti Ti Ti Ti Ti Ti Ti Ti Ti Ti Ti Ti", "substrate_atoms": 64, "positions_from_the_learned_potential_A": [[1.9, 0.42, 6.51], [1.0, 4.03, 6.5], [2.86, 2.59, 7.36], [0.03, 6.2, 7.36], [2.81, 5.48, 7.61], [0.08, 1.88, 7.6], [3.95, 0.41, 8.29], [4.71, 4.02, 8.29], [1.78, 2.06, 9.49], [1.1, 5.67, 9.49], [2.93, 4.19, 10.29], [5.72, 0.58, 10.29], [2.88, 7.17, 10.62], [0.01, 3.56, 10.62], [3.95, 2.08, 11.44], [4.7, 5.69, 11.44], [1.84, 3.81, 12.53], [1.07, 0.19, 12.53], [2.91, 5.97, 13.36], [0.0, 2.33, 13.32], [2.87, 1.69, 13.71], [0.06, 5.3, 13.68], [4.02, 3.84, 14.42], [4.69, 0.22, 14.53], [1.79, 5.51, 15.64], [1.03, 1.97, 15.62], [2.84, 0.47, 16.44], [5.76, 4.1, 16.6], [2.95, 3.34, 16.56], [0.01, 7.0, 16.73], [3.76, 5.56, 17.61], [4.82, 1.82, 17.48], [1.9, 7.64, 6.51], [1.0, 11.25, 6.5], [2.86, 9.81, 7.36], [0.03, 13.42, 7.36], [2.81, 12.7, 7.61], [0.08, 9.09, 7.6], [3.95, 7.63, 8.29], [4.71, 11.23, 8.29], [1.78, 9.28, 9.49], [1.1, 12.89, 9.49], [2.93, 11.41, 10.29], [5.72, 7.8, 10.29], [2.88, 14.39, 10.62], [0.01, 10.78, 10.62], [3.95, 9.3, 11.44], [4.7, 12.91, 11.44], [1.82, 11.03, 12.52], [1.07, 7.42, 12.51], [2.89, 13.16, 13.37], [5.74, 9.56, 13.32], [2.86, 8.91, 13.67], [5.76, 12.49, 13.69], [3.94, 11.02, 14.56], [4.73, 7.44, 14.45], [1.78, 12.74, 15.6], [1.0, 9.1, 15.6], [2.94, 7.64, 16.32], [5.7, 11.32, 16.5], [2.65, 10.53, 16.8], [0.03, 14.15, 16.78], [3.84, 12.75, 17.33], [4.75, 9.3, 17.49], [0.29, 0.71, 29.5], [4.62, 3.11, 28.7], [4.61, 0.71, 27.15], [3.18, 3.12, 26.33], [0.29, 0.7, 24.64], [4.62, 3.11, 23.8], [4.64, 0.67, 21.96], [3.05, 2.99, 21.31], [0.42, 0.83, 19.63], [4.47, 3.52, 19.24], [0.29, 10.33, 29.5], [4.62, 12.74, 28.7], [4.61, 10.33, 27.15], [3.18, 12.74, 26.33], [0.29, 10.33, 24.64], [4.62, 12.73, 23.8], [4.68, 10.35, 21.98], [3.06, 12.74, 21.32], [0.47, 10.32, 19.57], [4.78, 12.85, 19.58], [0.29, 5.52, 29.5], [4.62, 7.92, 28.7], [4.61, 5.52, 27.15], [3.18, 7.93, 26.33], [0.29, 5.52, 24.64], [4.62, 7.92, 23.8], [4.56, 5.54, 21.95], [3.08, 8.03, 21.33], [0.28, 5.59, 19.33], [4.51, 7.57, 19.24], [3.17, 0.71, 29.5], [1.73, 3.11, 28.7], [1.73, 0.71, 27.15], [0.29, 3.12, 26.33], [3.18, 0.7, 24.64], [1.74, 3.11, 23.8], [1.73, 0.74, 22.14], [0.34, 3.19, 21.32], [3.24, 0.74, 19.43], [1.6, 3.21, 18.81], [3.17, 10.33, 29.5], [1.73, 12.74, 28.7], [1.73, 10.33, 27.15], [0.29, 12.74, 26.33], [3.18, 10.33, 24.64], [1.74, 12.73, 23.8], [1.78, 10.3, 22.16], [0.51, 12.69, 21.36], [3.28, 10.35, 19.57], [1.68, 12.79, 18.66], [3.17, 5.52, 29.5], [1.73, 7.92, 28.7], [1.73, 5.52, 27.15], [0.29, 7.93, 26.33], [3.18, 5.52, 24.64], [1.74, 7.92, 23.8], [1.72, 5.52, 22.35], [0.4, 7.89, 21.26], [2.72, 5.55, 19.99], [1.74, 7.97, 18.69]], "relaxed_positions_A": [[1.9, 0.42, 6.51], [1.0, 4.03, 6.5], [2.86, 2.59, 7.36], [0.03, 6.2, 7.36], [2.81, 5.48, 7.61], [0.08, 1.88, 7.6], [3.95, 0.41, 8.29], [4.71, 4.02, 8.29], [1.78, 2.06, 9.49], [1.1, 5.67, 9.49], [2.93, 4.19, 10.29], [5.72, 0.58, 10.29], [2.88, 7.17, 10.62], [0.01, 3.56, 10.62], [3.95, 2.08, 11.44], [4.7, 5.69, 11.44], [1.83, 3.8, 12.55], [1.08, 0.21, 12.52], [2.94, 5.93, 13.4], [0.0, 2.31, 13.38], [2.86, 1.68, 13.71], [0.08, 5.27, 13.73], [4.02, 3.81, 14.49], [4.68, 0.18, 14.48], [1.83, 5.41, 15.75], [1.05, 1.79, 15.73], [2.35, 0.4, 17.39], [5.78, 3.91, 16.68], [2.96, 3.2, 16.64], [0.07, 6.87, 16.79], [3.9, 5.45, 17.64], [4.62, 1.52, 17.59], [1.9, 7.64, 6.51], [1.0, 11.25, 6.5], [2.86, 9.81, 7.36], [0.03, 13.42, 7.36], [2.81, 12.7, 7.61], [0.08, 9.09, 7.6], [3.95, 7.63, 8.29], [4.71, 11.23, 8.29], [1.78, 9.28, 9.49], [1.1, 12.89, 9.49], [2.93, 11.41, 10.29], [5.72, 7.8, 10.29], [2.88, 14.39, 10.62], [0.01, 10.78, 10.62], [3.95, 9.3, 11.44], [4.7, 12.91, 11.44], [1.86, 10.98, 12.52], [1.09, 7.38, 12.53], [2.92, 13.17, 13.3], [5.77, 9.52, 13.33], [2.87, 8.87, 13.72], [5.83, 12.47, 13.58], [3.97, 11.03, 14.43], [4.75, 7.43, 14.55], [1.68, 12.98, 15.5], [1.1, 8.99, 15.61], [3.01, 7.6, 16.48], [5.8, 11.2, 16.23], [2.1, 10.1, 17.67], [-0.23, 13.93, 16.78], [3.57, 12.21, 16.81], [4.63, 9.64, 17.64], [0.18, 0.67, 29.69], [4.5, 3.07, 28.89], [4.5, 0.67, 27.34], [3.06, 3.07, 26.51], [0.18, 0.66, 24.83], [4.51, 3.07, 23.98], [4.56, 0.64, 22.26], [3.0, 3.06, 21.53], [0.36, 0.64, 19.71], [4.48, 3.34, 19.23], [0.18, 10.29, 29.69], [4.5, 12.7, 28.89], [4.5, 10.29, 27.34], [3.06, 12.7, 26.51], [0.18, 10.29, 24.83], [4.51, 12.69, 23.98], [4.56, 10.3, 22.32], [3.01, 12.7, 21.43], [0.29, 10.22, 19.86], [4.55, 12.66, 19.09], [0.18, 5.48, 29.69], [4.5, 7.88, 28.89], [4.5, 5.48, 27.34], [3.06, 7.89, 26.51], [0.18, 5.48, 24.83], [4.51, 7.88, 23.98], [4.51, 5.47, 22.25], [3.0, 7.92, 21.51], [0.26, 5.46, 19.61], [4.43, 7.66, 19.15], [3.06, 0.67, 29.69], [1.62, 3.07, 28.89], [1.62, 0.67, 27.34], [0.18, 3.07, 26.51], [3.06, 0.66, 24.83], [1.62, 3.07, 23.98], [1.65, 0.66, 22.31], [0.23, 3.12, 21.43], [3.22, 0.7, 19.87], [1.64, 3.06, 18.92], [3.06, 10.29, 29.69], [1.62, 12.7, 28.89], [1.62, 10.29, 27.34], [0.18, 12.7, 26.51], [3.06, 10.29, 24.83], [1.62, 12.69, 23.98], [1.64, 10.29, 22.35], [0.22, 12.7, 21.35], [3.21, 10.29, 19.97], [1.58, 12.56, 18.72], [3.06, 5.48, 29.69], [1.62, 7.88, 28.89], [1.62, 5.48, 27.34], [0.18, 7.89, 26.51], [3.06, 5.48, 24.83], [1.62, 7.88, 23.98], [1.6, 5.48, 22.42], [0.21, 7.81, 21.41], [2.92, 5.49, 20.08], [1.59, 7.76, 18.85]], "largest_force_eV_per_A": 0.068}, "notes_on_the_results": {"warnings": ["The joined cell has rearranged, moving an atom of Pd in PdGe by 1.3 Å, and another search could end elsewhere."]}, "run_times": ["structure search with the learned potential PET-MAD and D3 (124 atoms): 271 s on 16 vCPUs (AMD EPYC).", "r²SCAN+rVV10 relaxation of a slab in our DFT code, 3 runs (60 to 124 atoms): 60 to 1,082 s each on 16 vCPUs (AMD EPYC).", "r²SCAN+rVV10 single point of a slab in our DFT code, 3 runs (60 to 124 atoms): 27 to 299 s each on 16 vCPUs (AMD EPYC)."]}